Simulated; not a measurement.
{"formula": "Sr2Au", "space_group": "Pnnm", "property": "optical response and colour of a metal", "method": {"name": "r²SCAN", "program": "dft", "known_error": "In our tests on 21 metals, its reflectance near 633 nm missed the measured one by 4 percentage points in the median, but by 19 to 28 in copper, TiN and AuAl₂, and in an earlier test by 38 in VN."}, "notes": ["The spectrum is that of independent particles, without local fields or spin–orbit coupling. The free electrons' damping isn't calculated, but taken as 0.1 eV. The transitions between bands are smeared by 0.1 eV, and their lifetimes, which would smooth peaks and dips, are left out.", "A reflectance is a flat surface's at normal incidence, and the colour is that of its mirror reflection in daylight. They and ε are means over polarisations. The film is free-standing and has that mean ε, and the sunlight is AM1.5G. The sphere is far smaller than the wavelength, and a value for a range is a mean over photon energy.", "r²SCAN puts the filled d bands of Au too high, so any transitions from them begin too low, in a true metal by some tenths of an eV.", "The lowest plasmon is taken as the first energy at which ε₁ rises through zero with an ε₂ under 2, or under 5 if that zero is sharp. The strongest peak of energy loss can lie far higher."], "values": {"unscreened_plasma_energy_of_free_electrons_eV": 3.19, "least_unscreened_plasma_energy_over_polarisations_eV": 2.68, "polarisation_of_plasmon_and_onset": "along b", "lowest_plasmon_eV": 3.69, "interband_onset_eV": null, "width_of_clear_window_above_plasmon_eV": 0.19, "reflectance_percent": {"450 nm": 71, "550 nm": 65, "633 nm": 67, "650 nm": 67}, "permittivity_at_633_nm": {"ε1": -9.5, "ε2": 10}, "interband_ε2": {"0.5 eV": 25, "0.75 eV": 25, "1 eV": 21, "1.25 eV": 22, "1.5 eV": 22, "2 eV": 9.3, "3 eV": 1.6, "5 eV": 2.5}, "plasmonic_quality_−ε1/ε2_at_633_nm": 0.93, "colour_CIELAB": {"L*": 85, "a*": 1, "b*": -4, "C*": 4}, "sunlight_absorbed_by_an_opaque_piece_percent": 37, "daylight_through_a_10_nm_film_percent": 45, "width_of_hyperbolic_range_eV": 0.0, "absorption_of_a_small_sphere_in_water_um2_per_um3": {"400 to 700 nm": 66, "700 to 1350 nm": 6.6}, "mean_interband_ε2_from_800_to_2500_nm": 23}, "structure": {"cell": {"a": 7.273, "b": 7.548, "c": 4.551}, "sites": [["Sr", "4g", 0.2673, 0.3262, 0], ["Au", "2a", 0, 0, 0]], "relaxed_in": "r²SCAN", "starting_structure": "a calculated one from the Alexandria database"}, "ground_state": {"method": "r²SCAN", "program": "dft", "energy_above_hull_meV_per_atom": 2, "magnetic_order": "none"}, "notes_on_the_results": {"notes": ["The free electrons' plasma energy is 3.19 eV (3.4 along a, 3.5 along b and 2.7 along c). The plasmon is given for light polarised along b, where the crystal conducts best. With the transitions between bands, the lowest plasmon lies at 3.69 eV, where that polarisation's ε₁ rises through zero and ε₂, with the free electrons' part, is 0.76. By axis, the lowest plasmons are: 3.80 eV (a zero at 0.89 eV is too damped) along a, 3.69 eV along b and 3.77 eV (a zero at 0.37 eV is too damped) along c.", "Up to 8 eV, the mean ε₂ of the transitions between bands has local peaks of 26 at 0.6 eV and 3.3 at 5.5 eV. For light polarised along b, the ε₂ of the transitions between bands is already over 1 at 0.3 eV, the lowest energy that is looked at, so no onset is given. But it falls under 1 higher up. Counting only energies below 5 eV, it stays there longest from 3.14 eV, and that stretch ends at 3.88 eV. It stays under 1 from the plasmon up to 3.88 eV, which is a clear window of 0.19 eV.", "At 633 nm, depending on the polarisation, it reflects 65% along a, 66% along b and 69% along c, a contrast of 4 points.", "Between 0.5 and 5 eV, a small sphere of it in water absorbs with its most prominent peak at 3.08 eV, where its cross-section for each volume is 222 μm² per μm³ and ε is −3.4 + 1.3i for the polarisation that absorbs most. The sphere's plasmon needs ε₁ near −3.5 and a small ε₂.", "From 6.10 eV to 6.74 eV, ε₁ is negative for one polarisation and positive for another, and that is the widest of several such stretches. But to count as hyperbolic it has to be larger in size than ε₂ in both, and no such range is 0.05 eV wide. Within that stretch it comes nearest at 6.23 eV, where ε is −0.29 + 2.8i along a, −0.10 + 3.2i along b and 0.28 + 2.8i along c."]}, "run_times": {"this_property": ["r²SCAN single point with independent-particle optics (6 atoms, 240 k-points, 86 empty bands): 15 min on 4 vCPUs (AMD EPYC)."]}}